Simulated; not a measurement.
{"property": "formation energy and charge levels of a defect in a 2D semiconductor or insulator", "host": "monolayer PtSe₂ (1T)", "formula": "PtSe2", "defect": "Ag on a site of Pt beside an adatom of H", "symbol": "Ag_Pt–H_ad", "series": ["Atoms on a site of Pt, beside an adatom of H, in monolayer PtSe₂, with what is put in changing", "Monolayers with Ag on the site of a cation beside H as an adatom, with the host changing"], "method": "Plane-wave PAW DFT in our DFT code, on a free-standing monolayer that repeats only in its plane, with no symmetry and no vibrations. r²SCAN+rVV10 made 107 rough relaxations in a cell of 36 sites at one k-point, from different sites, remade bonds, random moves and net spins, and from the lowest neutral shapes among 120 relaxations in a learned potential. The search had no starts from the learned potential PET-MAD. In 3,051 other cases its starts gave a neutral form over 0.1 eV (4% of a typical gap) below the other first starts' in 1.0%, and such a form of another defect in 2.4%. That test covered only neutral states. r²SCAN+rVV10 relaxed the lowest few at each charge in the main cell of 75 sites at Γ, and HSE06, which has no dispersion here, relaxed the lowest few of those, and each charge's shape at the next. r²SCAN+rVV10 also tried HSE06's lowest. rev-vdW-DF2 relaxed only r²SCAN+rVV10's lowest, or failing that HSE06's. Each of these three functionals has its own lattice, which is held. Forces were brought under 0.025 eV/Å. The charges from −2 to +2 were tried. The screened hybrid is a single point on HSE06's structure. It is r²SCAN with a share of exact exchange that follows the sheet's calculated screening, from 6% at short range to 100% at long range. Spin–orbit coupling is only in the values that name it, which are single points with any moment along the normal. Each listed charge's lowest state in the main cell was tested by our DFT code's search for lower electronic states. A charged cell is corrected to a lone defect by our own form of the dielectric-slab correction (after Komsa and others, Phys. Rev. X 4, 031044), with r²SCAN+rVV10's static polarisabilities and the far atoms' potentials.", "lab_check_and_known_error": "This kind missed its lab check for levels, sites and ionisation energies, and passed it for the type of doping. The levels were measured by tunnelling in Mo and W dichalcogenides on substrates, while these sheets are free, and are themselves uncertain by 0.1 to 0.35 eV. With spin–orbit shifts added, HSE06's one-electron levels missed 21 measured depths by 0.30 eV on average (14% of the gap, against a mark of 10%), mostly by being shallower, and ordered 87% of clearly different pairs rightly. Its charge transition levels missed 12 by 0.29 eV (15%), the screened hybrid's by 0.27 (14%), and both ordered only 55% rightly. HSE06 had the measured type of doping in 24 of 26 cases, and the site, shape or spin in 10 of 14, some of them measured on thicker crystals, and two hosts' ionisation energies missed by 3% on average. Before doubtful measurements were set aside those were 25 of 29, 10 of 15 and, for three hosts, 6%. No formation energy was checked against a measurement. In r²SCAN+rVV10, and mostly in Mo and W dichalcogenides, a cell about twice as large moved formation energies and levels by 0.02 eV on average (under 1% of the mean energy or gap), though a shallow carrier's can move by 0.2. In that functional VASP repeated 49 formation energies to 0.02 eV on average (0.7% of their mean size), and 99 levels to under 0.01 eV (0.3% of the gap). In 59 cases from across this kind, a search with three times the starts found an HSE06 state that was over 0.1 eV lower (4% of a typical gap) at 10 of 195 charges, by up to 0.85 eV, though at none in a Mo or W dichalcogenide.", "definitions": "A defect counts as named while its guests stay near their sites and no other atom leaves its own by most of a bond. Other defects of the same atoms, such as swaps, weren't searched in full. Charge transition levels are thermodynamic, between the lowest shapes and spins found at each charge, and include the weakly screened energy of charging a sheet in vacuum. Of the band gaps, only the screened hybrid's and G₀W₀'s have that energy too, so a level just beyond another method's edge (a negative depth) can be inside a free sheet's gap. The screened hybrid's depths can be a few tenths of an eV too large, as its gap is mostly wider than G₀W₀'s and lacks spin–orbit coupling. A substrate or a dielectric would narrow the gap, and make donors and acceptors shallower. A carrier spreads over the cell if its mean weight on the outer half of the atoms is over 60% of that on all. A charge that is only such a carrier isn't counted, and a method that doesn't hold a charge has no value for its levels. A defect that is positive at mid-gap acts as a donor, and one that is negative as an acceptor, while a neutral one may still be a deep trap. There two charges are given where a level lies within 0.1 eV, and a neutral defect's spread carrier counts as given up. The screening length is 2π times the in-plane polarisability. One-electron levels are Kohn–Sham eigenvalues above that method's valence band, aligned by the far atoms with no charge correction. They're among the ten bands on either side of the last filled one, less those that spread over the cell. Without spin or spin–orbit coupling each holds two electrons. HSE06's solid reservoirs have r²SCAN+rVV10's cells, which are scaled to its own minimum unless they hold layers, chains or molecules. In a limit that is rich in one of the host's elements, the monolayer sets the other's, and no further compound is considered. A method in which the monolayer is unstable against its elements has no such limits. Heights count from the bent sheet, and nearest atoms are in Å from the defect's middle, with z along the normal. Moments are Hirshfeld's. A small v is a vacancy.", "notes": ["HSE06 suits metals poorly, so its formation energies that rest on metallic Pt are less sure, though the levels don't rest on that. In HSE06, r²SCAN+rVV10 and rev-vdW-DF2 that metal has a cohesion of about 4.9, 6.1 and 5.9 eV an atom.", "At the charge +2, HSE06 didn't hold a further hole at the defect.", "In HSE06 the level to the charge -2 lies well inside the conduction band, and isn't listed."], "host_values": {"lattice_constants_Å": {"HSE06": [3.692], "r²SCAN+rVV10": [3.684], "rev-vdW-DF2": [3.719]}, "bonds_in_HSE06_Å": {"Pt–Se": [2.5]}, "band_gap_eV": {"HSE06": 1.98, "screened hybrid": 2.47, "r²SCAN+rVV10": 1.57, "rev-vdW-DF2": 1.3, "r²SCAN+rVV10 with spin–orbit coupling": 1.4, "G₀W₀ from r²SCAN, on HSE06's structure": 2.35}, "valence_band_from_the_vacuum_eV": {"HSE06": -6.13, "screened hybrid": -6.44, "r²SCAN+rVV10": -5.95, "rev-vdW-DF2": -5.86, "r²SCAN+rVV10 with spin–orbit coupling": -5.75}, "static_screening_length_in_r²SCAN+rVV10_Å": 45.9, "formation_energy_eV_per_formula_unit": {"HSE06": -1.55, "r²SCAN+rVV10": -1.06, "rev-vdW-DF2": -0.88}}, "formation_energy_when_neutral_eV": {"from fcc Ag, H₂ gas and fcc Pt": {"HSE06": 2.49, "r²SCAN+rVV10": 2.04, "rev-vdW-DF2": 1.9}, "on the two limits": "They are lower bounds, since a guest's own compounds with the host's elements may form first, which can raise them by several eV.", "Pt-rich, with Ag from fcc Ag and H from H₂ gas": {"HSE06": 2.49, "r²SCAN+rVV10": 2.04, "rev-vdW-DF2": 1.9}, "Se-rich, with Ag from fcc Ag and H from H₂ gas": {"HSE06": 0.94, "r²SCAN+rVV10": 0.97, "rev-vdW-DF2": 1.02}}, "energy_to_part_it_into_its_two_neutral_defects_eV": {"HSE06": 1.47, "r²SCAN+rVV10": 1.3, "rev-vdW-DF2": 1.22}, "charge_with_the_Fermi_level_at_mid_gap": {"HSE06": "0", "screened hybrid": "0", "r²SCAN+rVV10": "0", "rev-vdW-DF2": "0"}, "charges_stable_within_the_gap": {"HSE06": [1, 0, -1], "screened hybrid": [1, 0, -1]}, "charge_transition_levels": [{"transition": "(+1/0)", "from_the_vacuum_eV": {"HSE06": -5.94, "screened hybrid": -5.93, "r²SCAN+rVV10": -5.89, "rev-vdW-DF2": -5.88, "r²SCAN+rVV10 with spin–orbit coupling": -5.85}, "above_the_valence_band_eV": {"HSE06": 0.19, "screened hybrid": 0.51, "r²SCAN+rVV10": 0.06, "rev-vdW-DF2": -0.01, "r²SCAN+rVV10 with spin–orbit coupling": -0.1}, "below_the_conduction_band_eV": {"HSE06": 1.79, "screened hybrid": 1.96, "r²SCAN+rVV10": 1.51, "rev-vdW-DF2": 1.32, "r²SCAN+rVV10 with spin–orbit coupling": 1.5}}, {"transition": "(0/-1)", "from_the_vacuum_eV": {"HSE06": -4.73, "screened hybrid": -4.7, "r²SCAN+rVV10": -4.66, "rev-vdW-DF2": -4.67, "r²SCAN+rVV10 with spin–orbit coupling": -4.66}, "above_the_valence_band_eV": {"HSE06": 1.4, "screened hybrid": 1.74, "r²SCAN+rVV10": 1.29, "rev-vdW-DF2": 1.19, "r²SCAN+rVV10 with spin–orbit coupling": 1.09}, "below_the_conduction_band_eV": {"HSE06": 0.57, "screened hybrid": 0.73, "r²SCAN+rVV10": 0.29, "rev-vdW-DF2": 0.12, "r²SCAN+rVV10 with spin–orbit coupling": 0.31}}], "agreement_of_the_methods": "HSE06, r²SCAN+rVV10 and rev-vdW-DF2 agree on the sign of the formation energy from the elements, and span 0.59 eV, or 24% of the largest. HSE06, screened hybrid, r²SCAN+rVV10 and rev-vdW-DF2 agree on its charge at mid-gap. From the vacuum, the 4 functionals' (+1/0) levels span 0.06 eV, or 3% of HSE06's gap. From the vacuum, the 4 functionals' (0/-1) levels span 0.07 eV, or 4% of HSE06's gap.", "states": [{"charge": 1, "method": "HSE06", "net_spin_μB": 1, "structure": "One Ag lies 0.06 Å along the normal and 0.08 Å sideways from a site of Pt, with 6 Se at 2.51 (×4), 2.92 and 3.07 Å. One H lies 1.20 Å beyond the sheet's outer plane of atoms, leaning from its nearest atom, with 1 Se at 1.48 Å. The sheet bends by 0.2 Å across the cell. The Ag and the H are 4.54 Å apart.", "largest_moments_μB": ["Se 0.57", "Ag 0.05"], "Bader_charges_e": ["Ag +0.35", "H -0.05"], "one_electron_levels_in_the_gap_eV": {"HSE06": ["1.19: up, empty, 74% on Se, 16% on Ag, 10% on Pt", "0.70: down, empty, 81% on Se, 13% on Pt, 6% on Ag", "1.23: down, empty, 74% on Se, 16% on Ag, 10% on Pt"], "r²SCAN+rVV10 with spin–orbit coupling": ["0.19: empty", "0.64: empty", "0.67: empty"]}, "charge_correction_eV": 0.75, "nearest_atoms": ["Ag 1.60 -0.92 0.02", "H -1.60 0.92 -2.62", "Se -0.59 0.34 -1.71", "Se 1.47 1.28 1.20", "Se -0.37 -1.92 1.20", "Se 3.45 0.15 -1.29", "Se 1.60 -3.07 -1.29", "Se -4.08 0.18 -1.41", "Se -2.20 3.44 -1.41", "Se 3.74 -2.16 1.58", "Pt -0.35 2.33 -0.18", "Pt -2.19 -0.86 -0.18", "Pt 5.25 -0.91 0.08", "Pt 3.41 -4.09 0.08", "Pt 3.39 2.32 -0.04", "Pt -0.31 -4.09 -0.04", "Pt -4.03 2.33 -0.11", "Se -2.17 1.25 1.15"], "next_states_found": [{"higher_by_eV": {"HSE06": 0.14}, "net_spin_μB": 1, "structure": "One Ag lies 0.08 Å along the normal and 0.07 Å sideways from a site of Pt, with 5 Se at 2.50 (×2), 2.52 (×2) and 2.91 Å. From it, that site's other neighbours are 1 Se at 3.35 Å. One H lies 1.87 Å along the normal and 1.23 Å sideways from a site of Pt, with 1 Se at 1.48 Å. The sheet bends by 0.2 Å across the cell. The Ag and the H are 2.38 Å apart."}]}, {"charge": 0, "method": "HSE06", "net_spin_μB": 0, "structure": "One Ag lies 0.18 Å along the normal and 0.09 Å sideways from a site of Pt, with 6 Se at 2.51 (×4), 2.85 and 3.08 Å. One H lies 1.16 Å beyond the sheet's outer plane of atoms, leaning from its nearest atom, with 1 Se at 1.48 Å. The sheet bends by 0.1 Å across the cell. The Ag and the H are 4.56 Å apart.", "Bader_charges_e": ["Ag +0.36", "H -0.07"], "one_electron_levels_in_the_gap_eV": {"HSE06": ["0.34: filled, 82% on Se, 12% on Pt, 6% on Ag", "1.32: empty, 72% on Se, 16% on Ag, 11% on Pt"], "r²SCAN+rVV10 with spin–orbit coupling": ["0.29 (×2): filled", "0.76 (×2): empty"]}, "nearest_atoms": ["Ag 1.58 -0.91 0.18", "H -1.58 0.91 -2.55", "Se -0.58 0.34 -1.62", "Se 3.39 0.15 -1.21", "Se 1.56 -3.01 -1.21", "Se 1.43 1.34 1.27", "Se -0.45 -1.91 1.27", "Se 3.71 -2.14 1.61", "Se -4.10 0.21 -1.40", "Se -2.23 3.45 -1.40", "Pt -0.38 2.35 -0.14", "Pt -2.23 -0.85 -0.14", "Pt 3.38 -4.09 0.08", "Pt 5.23 -0.89 0.08", "Pt 3.35 2.33 0.00", "Pt -0.35 -4.07 0.00", "Pt -4.06 2.35 -0.09", "Se -2.21 1.28 1.19"], "next_states_found": [{"higher_by_eV": {"HSE06": 0.12}, "net_spin_μB": 0, "structure": "One Ag lies 0.20 Å along the normal and 0.11 Å sideways from a site of Pt, with 5 Se at 2.51 (×4) and 2.83 Å. From it, that site's other neighbours are 1 Se at 3.39 Å. One H lies 1.66 Å along the normal and 1.17 Å sideways from a site of Pt, with 1 Se at 1.48 Å. The sheet bends by 0.2 Å across the cell. The Ag and the H are 2.30 Å apart."}, {"higher_by_eV": {"HSE06": 0.36}, "net_spin_μB": 2, "structure": "One Ag lies 0.10 Å along the normal and 0.10 Å sideways from a site of Pt, with 6 Se at 2.62 (×4), 2.72 and 3.02 Å. One H lies 1.16 Å beyond the sheet's outer plane of atoms, leaning from its nearest atom, with 1 Se at 1.48 Å. The Ag and the H are 4.49 Å apart."}]}, {"charge": -1, "method": "HSE06", "net_spin_μB": 1, "structure": "One Ag lies 0.25 Å along the normal and 0.12 Å sideways from a site of Pt, with 6 Se at 2.60 (×2), 2.62 (×2), 2.76 and 3.06 Å. One H lies 1.13 Å beyond the sheet's outer plane of atoms, leaning from its nearest atom, with 1 Se at 1.49 Å. The Ag and the H are 4.54 Å apart.", "largest_moments_μB": ["Se 0.20", "Se 0.20", "Ag 0.19", "Se 0.14", "Se 0.14"], "Bader_charges_e": ["Ag +0.36", "H -0.09"], "one_electron_levels_in_the_gap_eV": {"HSE06": ["0.48: up, filled, 79% on Se, 12% on Pt, 9% on Ag", "0.79: up, filled, 75% on Se, 15% on Ag, 10% on Pt", "0.19: down, filled, 86% on Se, 9% on Pt, 5% on Ag", "0.26: down, filled, 81% on Se, 14% on Pt, 5% on Ag", "0.53: down, filled, 78% on Se, 12% on Pt, 9% on Ag", "1.65: down, empty, 69% on Se, 16% on Pt, 15% on Ag"], "r²SCAN+rVV10 with spin–orbit coupling": ["0.08: filled", "0.14: filled", "0.42: filled", "0.46: filled", "0.72: filled", "1.08: empty"]}, "charge_correction_eV": 0.72, "nearest_atoms": ["Ag 1.56 0.90 -0.27", "H -1.56 -0.90 2.49", "Se -0.58 -0.33 1.53", "Se 1.49 3.05 1.24", "Se 3.39 -0.23 1.24", "Se 1.39 -1.47 -1.34", "Se -0.57 1.94 -1.34", "Se 3.65 2.11 -1.60", "Se -2.28 -3.46 1.39", "Se -4.14 -0.24 1.39", "Pt -0.43 -2.39 0.10", "Pt -2.28 0.82 0.10", "Pt 5.19 0.86 -0.08", "Pt 3.33 4.06 -0.08", "Pt -0.40 4.04 -0.01", "Pt 3.30 -2.37 -0.01", "Se -2.26 -1.31 -1.21", "Pt -4.11 -2.37 0.07"], "next_states_found": [{"higher_by_eV": {"HSE06": 0.1}, "net_spin_μB": 1, "structure": "One Ag lies 0.30 Å along the normal and 0.17 Å sideways from a site of Pt, with 5 Se at 2.61 (×2), 2.64 (×2) and 2.71 Å. From it, that site's other neighbours are 1 Se at 3.37 Å. One H lies 1.39 Å along the normal and 1.08 Å sideways from a site of Pt, with 1 Se at 1.49 Å. The sheet bends by 0.1 Å across the cell. The Ag and the H are 2.13 Å apart."}]}], "lowest_neutral_shapes_of_the_search": [{"method": "r²SCAN+rVV10, roughly, in the small cell", "above_the_lowest_eV": 0.0, "net_spin_μB": 0, "structure": "One Ag lies 0.17 Å along the normal and 0.09 Å sideways from a site of Pt, with 6 Se at 2.53 (×4), 2.79 and 3.03 Å. One H lies 1.19 Å beyond the sheet's outer plane of atoms, leaning from its nearest atom, with 1 Se at 1.49 Å. The Ag and the H are 4.51 Å apart."}, {"method": "r²SCAN+rVV10, roughly, in the small cell", "above_the_lowest_eV": 0.11, "net_spin_μB": 0, "structure": "One Ag lies 0.18 Å along the normal and 0.13 Å sideways from a site of Pt, with 5 Se at 2.54 (×4) and 2.77 Å. From it, that site's other neighbours are 1 Se at 3.34 Å. One H lies 1.58 Å along the normal and 1.12 Å sideways from a site of Pt, with 1 Se at 1.49 Å. The Ag and the H are 2.19 Å apart."}, {"method": "r²SCAN+rVV10, roughly, in the small cell", "above_the_lowest_eV": 1.4, "net_spin_μB": 0, "structure": "One Ag lies 1.83 Å along the normal and 0.54 Å sideways from a site of Pt, with 3 Se at 2.44, 2.47 and 2.63 Å. From it, that site's other neighbours are 3 Se at 3.42, 3.56 and 4.37 Å. One H lies 1.08 Å beyond the sheet's outer plane of atoms, leaning from its nearest atom, with 1 Se at 1.48 Å. Of the host's atoms, these have drawn together: Se–Se from 3.40 to 2.50 Å. The sheet bends by 0.2 Å across the cell. The Ag and the H are 4.88 Å apart."}], "run_times": ["r²SCAN+rVV10 single point in our DFT code (36 atoms): 16 s on 4 vCPUs (AMD EPYC).", "r²SCAN+rVV10 rough relaxations of the search, up to eight in turn, in our DFT code, 16 runs (37 atoms): 191 to 802 s each on 4 vCPUs (AMD EPYC 9755).", "relaxations with a learned potential, and not DFT (37 atoms): 3 s on one shared H100.", "r²SCAN+rVV10 single point in our DFT code, 6 runs (75 to 76 atoms): 33 to 234 s each on 16 vCPUs (AMD EPYC, AMD EPYC 9755, Intel Xeon Platinum 8259CL).", "r²SCAN+rVV10 relaxation in our DFT code, 12 runs (76 atoms): 106 to 468 s each on 16 vCPUs (AMD EPYC 9755, Intel Xeon 6975P-C).", "HSE06 single point in our DFT code (75 atoms): 195 s on 16 vCPUs (AMD EPYC).", "HSE06 relaxation in our DFT code, 13 runs (76 atoms): 13 to 25 s each on one H100.", "HSE06 search for a lower electronic state in our DFT code, 5 runs (76 atoms): 34 to 61 s each on one H100.", "r²SCAN+rVV10 search for a lower electronic state in our DFT code, 5 runs (76 atoms): 231 to 556 s each on 16 vCPUs (AMD EPYC 9755, Intel Xeon 6975P-C).", "screened hybrid single point in our DFT code (75 atoms): 23 s on one H200.", "screened hybrid single point with a search for a lower electronic state in our DFT code, 4 runs (76 atoms): 45 to 91 s each on one H100.", "rev-vdW-DF2 single point in our DFT code (75 atoms): 33 s on 16 vCPUs (AMD EPYC).", "rev-vdW-DF2 relaxation with a search for a lower electronic state in our DFT code, 4 runs (76 atoms): 111 to 286 s each on 16 vCPUs (AMD EPYC 9755, Intel Xeon 6975P-C).", "r²SCAN+rVV10 spin–orbit single point in our DFT code (75 atoms): 12 s on one H100.", "r²SCAN+rVV10 spin–orbit single point with a search for a lower electronic state in our DFT code, 4 runs (76 atoms): 22 to 33 s each on one H100."]}